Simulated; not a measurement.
{"property": "migration barrier, by several methods", "host": "HfO2", "host_structure": "monoclinic", "defect": "interstitial F", "charge": -1, "unpaired_electrons": 0, "definition": "The highest point of the lowest path that was found on which the guest can travel without end in at least one direction, counted from the defect's lowest form (a form is a relaxed local minimum), at a fixed charge and spin. As for diffusion in equilibrium, the path needn't pass through that form, though a guest that starts there has to get out of it first. The guest may take a host atom's site while that atom stays beside it (within 3.3 Å for the lowest form, unless the path has a lower one, and about 4.7 Å on the way, or 0.3 Å more in the larger cell). It leaves out the energy to form the defect, and any trapping at others. That path is r²SCAN's, for travel within the (1 0 0) plane. A rough first look in r²SCAN tried the charges +1 and −1. This one was taken as the lowest of those over part of the gap. It needn't be the stable one at a given Fermi level.", "in_every_method": "The structures are r²SCAN's, in fixed supercells on the host's r²SCAN lattice, and the other methods' values are at those. A method shares the doubts of those that it builds on. There is no zero-point, thermal or spin–orbit term, and the two functionals have no added dispersion term. The values are for supercells with no spin polarisation, and a state with opposite moments on two parts of the defect can be lower. A charged cell has a uniform background, and no correction, which would nearly cancel in a barrier.", "check_against_measurements": "The only measured barriers of interstitials in oxides were of H, Li and He in TiO₂, SnO₂ and In₂O₃. The methods agreed far better with each other than with those. The search can miss a lower form or path, which no later method would mend, and a measured barrier can include trapping or be along a harder direction.", "methods": [{"method": "r²SCAN", "program": "dft", "how": "Plane-wave PAW DFT, on the host's r²SCAN lattice, with the supercell fixed and all atoms free. Forms were relaxed from many starts and joined by climbing-image elastic bands, in r²SCAN at 420 eV, in 96 sites with one mean-value k-point. The search then went on from its low forms and hops in 240 sites with the Γ point. In all it took 154 relaxations and 108 bands in r²SCAN. r²SCAN's barrier is from single points on the deciding structures, at 520 eV with one mean-value k-point. Those runs were made earlier, and aren't among the times below.", "known_error": "It missed 5 measured barriers in oxides by 0.42 eV on average (at worst 1.16 too low).", "barrier_eV": 1.52}, {"method": "HSE06", "program": "dft", "how": "r²SCAN's value, plus the change from r²SCAN to HSE06 in self-consistent single points, in 96 sites at 520 eV with one mean-value k-point.", "known_error": "It missed 5 measured barriers in oxides by 0.44 eV on average (at worst 1.17 too low).", "barrier_eV": 1.48}, {"method": "RPA+ on r²SCAN's orbitals", "program": "dft", "how": "r²SCAN's value, plus the change from r²SCAN to exact exchange with random-phase correlation and a local short-range correction, evaluated once on r²SCAN's orbitals. That is for the whole cell of 96 sites at 500 eV, without the cores' correlation, at the one k-point (½, ½, 0).", "known_error": "It missed 5 measured barriers in oxides by 0.47 eV on average (at worst 1.16 too low). Another k-point moved its change by up to 0.24 eV in a test with a small gap, and by 0.03 or less in four others.", "barrier_eV": 1.65, "each_run_with_its_scf": ["73.8 minutes on 60 vCPUs, with 39 GiB", "66.8 minutes on 60 vCPUs, with 39 GiB"]}, {"method": "RPA+ on HSE06's orbitals", "program": "dft", "how": "HSE06's value, plus the change from HSE06 to exact exchange with random-phase correlation and a local short-range correction, evaluated once on HSE06's orbitals. That is for the whole cell of 96 sites at 500 eV, without the cores' correlation, at the one k-point (½, ½, 0).", "known_error": "It missed 5 measured barriers in oxides by 0.47 eV on average (at worst 1.16 too low). Other k-points moved its change by up to 0.05 eV in five hops in Si and Ge.", "barrier_eV": 1.64, "each_run_with_its_scf": ["86.6 minutes on 60 vCPUs, with 62 GiB", "78.0 minutes on 60 vCPUs, with 62 GiB"]}, {"method": "CCSD(T) embedded in RPA+", "program": "dft", "how": "The value in RPA+ on HSE06's orbitals, plus the change when coupled cluster with singles, doubles and perturbative triples replaces it for a region around the defect, in the same cell and at the same k-point. It keeps about 8 to 11 virtual natural orbitals for each occupied one, with an MP2 correction for more. The rest of the crystal stays in RPA+.", "known_error": "It missed 5 measured barriers in oxides by 0.46 eV on average (at worst 1.13 too low). A larger region or more virtual orbitals moved it by up to 0.03 eV in five simple closed-shell hops.", "why_null": "It wasn't run, since a region of whole shells, with all the nearest neighbours of the atoms that change, would have over about 48 occupied orbitals, the limit that was set for these machines' memory.", "barrier_eV": null}], "structures": {"about": "r²SCAN's places in the smaller cell, in Å, of the atoms near the change, at the minimum and then at the saddle, where like atoms are paired by nearness. The saddle needn't lie beside the minimum, so the arrows needn't show a single hop, and an atom's periodic image may be nearer to the guest than the place that is shown.", "unit_cell_ang": [[5.114, 0.0, 0.0], [0.0, 5.182, 0.0], [-0.871, 0.0, 5.223]], "supercell_ang": [[-1.741, 0.0, 10.446], [9.357, 0.0, 5.223], [-0.871, 10.363, 5.223]], "atoms": ["F 0.00 0.00 0.00 → 0.64 -0.64 1.30", "O 1.25 -1.49 2.06 → 2.07 -2.26 1.77", "Hf 2.41 -2.53 3.70 → 2.48 -2.69 3.68", "Hf 0.63 -2.98 0.65 → 0.57 -2.90 0.55", "Hf 2.85 -0.40 1.07 → 2.86 -0.47 1.10", "Hf 1.00 0.04 -1.89 → 1.07 0.04 -1.96", "Hf 0.19 0.12 3.32 → 0.15 0.15 3.27", "O -0.82 1.14 1.77 → -0.86 1.12 1.58", "Hf 0.56 2.15 0.62 → 0.60 2.19 0.67", "O 1.78 -4.01 2.28 → 1.88 -4.42 2.58", "O 0.01 1.83 -1.46 → -0.18 1.45 -1.15", "O 3.59 -1.04 2.97 → 3.54 -0.93 3.08", "O 1.74 1.13 2.28 → 1.74 1.21 2.32", "O 1.80 -1.50 -0.56 → 1.75 -1.48 -0.70", "O -1.20 -2.06 0.45 → -1.18 -1.87 0.29", "Hf -2.15 -0.34 1.09 → -2.28 -0.33 1.09", "O 2.25 1.11 -0.31 → 2.18 1.07 -0.31", "O -0.68 -1.08 -2.24 → -0.64 -1.09 -2.29", "O 4.06 -1.89 0.37 → 4.15 -1.77 0.23", "O 0.84 -1.41 4.69 → 0.89 -1.44 4.48", "O -1.48 -1.03 2.96 → -1.46 -1.08 2.90", "O 2.21 -4.13 -0.33 → 2.16 -4.11 -0.30", "O -2.87 1.11 -0.33 → -2.94 1.11 -0.32"]}, "run_times": ["r²SCAN single point, in the DFT code, 2 runs (97 atoms): 19 s each on 16 vCPUs (AMD EPYC).", "HSE06 single point, in the DFT code, 2 runs (97 atoms): 79 to 97 s each on 16 vCPUs (AMD EPYC).", "RPA+ single point on r²SCAN's orbitals, in the DFT code, 2 runs (97 atoms): 4,008 to 4,430 s each on 60 vCPUs (Intel Xeon).", "RPA+ single point on HSE06's orbitals, in the DFT code, 2 runs (97 atoms): 4,684 to 5,196 s each on 60 vCPUs (Intel Xeon)."]}